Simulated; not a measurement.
{"formula": "Pt2PdGe", "space_group": "C2/m", "property": "band gap", "method": {"name": "HSE06, without phonons or spin–orbit coupling, but for the values that name the coupling", "program": "dft", "known_error": "In our tests HSE06 closed several narrow gaps, of up to 0.3 eV, and an optical one of 0.75 eV. A zero can also be false where the real crystal has a lower symmetry."}, "structure": {"cell": {"a": 7.792, "b": 7.913, "c": 5.469, "beta": 133.75}, "sites": [["Pt", "4g", 0, 0.1981, 0], ["Pt", "4h", 0, 0.2689, 0.5], ["Pd", "4i", 0.2813, 0, 0.9444], ["Ge", "4i", 0.2683, 0, 0.4864]], "relaxed_in": "r²SCAN", "starting_structure": "a calculated one, made by putting other elements into a structure from the Materials Project or the Crystallography Open Database and relaxing it with the learned potential PET-OMat"}, "values": {"band_gap_eV": 0.0, "band_gap_with_spin_orbit_eV": 0.0}, "ground_state": {"method": "r²SCAN", "program": "dft", "energy_above_hull_meV_per_atom": 2, "band_gap_eV": 0.0, "band_gap_with_spin_orbit_eV": 0.0, "magnetic_order": "none"}, "notes_on_the_results": {"notes": ["The valence and conduction bands overlap, by at least 0.56 eV.", "When HSE06 is made self-consistent with spin–orbit coupling, any gap is still under 0.05 eV."]}, "run_times": {"this_property": ["HSE06 single point with band energies (8 atoms, 5×5×5 k-mesh, bands at 10 k-points): 25 s on 16 vCPUs (AMD EPYC).", "HSE06+SOC single point with band energies (8 atoms, 5×5×5 k-mesh, bands at 4 k-points): 1.9 min on 32 vCPUs (AMD EPYC).", "Together these used 68 vCPU-minutes."]}}